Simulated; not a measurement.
{"formula": "Al4Sb3As", "space_group": "P-43m", "property": "a dopant's or impurity's charge states, levels and formation energy", "of": {"defect": "Bi on Al's site"}, "series": ["Guests on Al's site in Al4Sb3As (P-43m)", "Bi on Al's site in different crystals"], "results": {"r²SCAN+rVV10": {"method": {"name": "r²SCAN+rVV10 supercell at one k-point, searched from several starting structures in PBEsol, corrected for its size, and set against HSE06's band edges, with the energies of the states that are stable or nearly so from a larger supercell of 96 atoms at four k-points", "program": "VASP 6.6.1 for the supercells and the alignment of the band edges, and our DFT code for the host's permittivities, gap in HSE06 and competing phases, with our own scripts for the search, the relaxations and the size correction", "known_error": "As it's run here, against 16 measured levels of s and p elements on a site (12 in Si or Ge), this method was 0.09 eV off on average, or 7% of the gap (34% at worst), where guessing mid-gap is 31% off. That passed our mark. It gave no value for 2 more. The tests of the method as it's run here weren't blind: the calculation, and our rules for which values count, were refined after results on those cases had been seen, though nothing was fitted to them. Formation energies were checked only for 8 interstitial 3d metals in Si, and were 0.43 eV (16%) from measured ones on average, and mostly too low.", "formation_energies": "They are VASP's, all raised by 0.01 eV, which is our DFT code's difference from it on single points at a charge of 0, each with its own elements. That is because VASP's PAW files here are lighter."}, "values": {"host_band_gap_in_HSE06_eV": 1.42, "stable_charges": [2, 1, 0], "transition_levels": [{"charges": "+2/+1", "above_valence_band_eV": 0.15, "below_conduction_band_eV": 1.28}, {"charges": "+1/0", "above_valence_band_eV": 0.62, "below_conduction_band_eV": 0.8}], "formation_energy_with_fermi_level_at_valence_band_top_eV": {"+2": 0.59, "+1": 0.74, "0": 1.36, "-1": 3.2, "-2": 4.94}, "formation_energy_with_fermi_level_in_mid_gap_eV": 1.36, "growth_for_these_energies": {"favours_the_defect": "most", "chemical_potentials_from_elements_at_0_K_eV": {"Bi": 0.0, "Al": -0.45}, "in_equilibrium_with": ["the phases into which the crystal would decompose, in its place", "solid BiSb from the Materials Project", "solid AlSb from the Materials Project"]}, "unpaired_electrons": {"+2": 0, "+1": 1, "0": 0}}, "bader_charges": {"method": "Bader's partition of r²SCAN+rVV10's density in our DFT code, on VASP's structures and spins, in units of e. They are usually much smaller than formal charges.", "by_the_cell's_charge": {"+2": {"guest": 0.3, "atom_that_it_replaces": 1.91, "nearest_neighbours": [{"element": "Sb", "count": 3, "mean_charge": -1.21, "in_the_perfect_crystal": -1.87}, {"element": "As", "count": 1, "mean_charge": -1.45, "in_the_perfect_crystal": -2.03}]}, "+1": {"guest": 0.36, "atom_that_it_replaces": 1.91, "nearest_neighbours": [{"element": "Sb", "count": 3, "mean_charge": -1.35, "in_the_perfect_crystal": -1.87}, {"element": "As", "count": 1, "mean_charge": -1.6, "in_the_perfect_crystal": -2.03}]}, "0": {"guest": 0.43, "atom_that_it_replaces": 1.91, "nearest_neighbours": [{"element": "Sb", "count": 3, "mean_charge": -1.48, "in_the_perfect_crystal": -1.87}, {"element": "As", "count": 1, "mean_charge": -1.8, "in_the_perfect_crystal": -2.03}]}}}, "second_code": {"method": "Our DFT code repeated the stable states in r²SCAN+rVV10 as single points on VASP's structures and spins, with its own PAW files and its own energies of the elements. It then searched each for a lower electronic state, with the spin free and the atoms held. The structures, the band edges, any change in a larger supercell and any hydrogen-like estimate are taken from the first calculation, so those aren't checked.", "levels_above_valence_band": {"(+2/+1)": {"VASP_eV": 0.15, "dft_eV": 0.16, "difference_as_percent_of_the_gap": 0.6}, "(+1/0)": {"VASP_eV": 0.62, "dft_eV": 0.63, "difference_as_percent_of_the_gap": 1.0}}, "formation_energy_from_the_elements_in_mid_gap": {"VASP_eV": 1.79, "dft_eV": 1.8, "difference_as_percent": 0.6}, "search_by_charge": {"+2": "It found no state more than 0.05 eV lower.", "+1": "It found no state more than 0.05 eV lower.", "0": "It found no state more than 0.05 eV lower."}}, "g0w0": {"method": "Our DFT code ran G₀W₀ from r²SCAN, without spin–orbit coupling, on the host's own cell, with a k-mesh of 4×4×4, and on the defect's closed shells, with the supercell's 48 sites and one k-point. A closed shell's quasiparticle gives the level with the atoms held, and our own code corrects that for the cell's size, taking its charge as a point. VASP's energy of the relaxation that follows is added where an electron leaves, and subtracted where one arrives. A level that takes several electrons at once is the mean of its steps. These levels weren't converged in the cell's size or checked against measurements, and a d or f level can depend strongly on the functional from which G₀W₀ starts.", "host's_gap_eV": 1.66, "levels": {"(+2/+1)": {"r²SCAN+rVV10's_level_as_percent_of_HSE06's_gap": 10, "G₀W₀'s_level_above_its_valence_band_eV": 0.22, "as_percent_of_its_gap": 13, "steps": [{"from_charge": 2, "to_charge": 1, "G₀W₀'s_level_with_the_atoms_held_eV": 0.37, "r²SCAN+rVV10's_relaxation_energy_eV": 0.12, "change_in_a_larger_supercell_eV": -0.03}]}, "(+1/0)": {"r²SCAN+rVV10's_level_as_percent_of_HSE06's_gap": 44, "G₀W₀'s_level_above_its_valence_band_eV": 0.66, "as_percent_of_its_gap": 40, "steps": [{"from_charge": 0, "to_charge": 1, "G₀W₀'s_level_with_the_atoms_held_eV": 0.56, "r²SCAN+rVV10's_relaxation_energy_eV": 0.09, "change_in_a_larger_supercell_eV": 0.01}]}}}}, "HSE06": {"method": {"name": "HSE06 supercell at one k-point, with the atoms relaxed from where r²SCAN+rVV10 left them after a search in PBEsol, and corrected for its size, with r²SCAN+rVV10's changes of energy in a larger supercell of 96 atoms at four k-points", "program": "Our DFT code, after the semilocal runs in VASP 6.6.1, with our own scripts for the search, the relaxations and the size correction", "known_error": "As it's run here, against 18 measured levels of s and p elements on a site (13 in Si or Ge), this method was 0.08 eV off on average, or 9% of the gap (36% at worst), and mostly too high, where guessing mid-gap is 32% off. That passed our mark. The tests of the method as it's run here weren't blind: the calculation, and our rules for which values count, were refined after results on those cases had been seen, though nothing was fitted to them."}, "values": {"host_band_gap_eV": 1.42, "stable_charges": [2, 1, 0], "transition_levels": [{"charges": "+2/+1", "above_valence_band_eV": 0.14, "below_conduction_band_eV": 1.29}, {"charges": "+1/0", "above_valence_band_eV": 0.58, "below_conduction_band_eV": 0.85}], "capture_of_a_carrier": {"check_of_the_relaxation_energy": {"method": "r²SCAN+rVV10 in VASP, on its own structures, corrected for each cell's size", "in_the_first_supercell_at_one_k_point_eV": 0.11, "in_96_atoms_with_four_k_points_eV": 0.1}, "charge_before": 1, "captures": "electron", "zero_phonon_line_eV": 0.85, "relaxation_energy_eV": 0.11, "mean_phonon_energy_meV": 28, "huang_rhys_factor": 3.8, "classical_barrier_to_nonradiative_capture_eV": 1.27, "emission_peak_if_radiative_eV": 0.74, "emission_width_at_300_K_eV": 0.18}}}, "DD-RSH-CAM": {"method": {"name": "DD-RSH-CAM supercell at one k-point, with the atoms relaxed from where r²SCAN+rVV10 left them after a search in PBEsol, and corrected for its size, with r²SCAN+rVV10's changes of energy in a larger supercell of 96 atoms at four k-points", "program": "Our DFT code, after the semilocal runs in VASP 6.6.1, with our own scripts for the search, the relaxations and the size correction", "known_error": "As it's run here, against 16 measured levels of s and p elements on a site (13 in Si or Ge), this method was 0.10 eV off on average, or 10% of the gap (42% at worst), and mostly too high, where guessing mid-gap is 31% off. That passed our mark. It gave no value for 2 more. The tests of the method as it's run here weren't blind: the calculation, and our rules for which values count, were refined after results on those cases had been seen, though nothing was fitted to them."}, "values": {"host_band_gap_eV": 1.47, "stable_charges": [2, 1, 0], "transition_levels": [{"charges": "+2/+1", "above_valence_band_eV": 0.2, "below_conduction_band_eV": 1.27}, {"charges": "+1/0", "above_valence_band_eV": 0.63, "below_conduction_band_eV": 0.84}]}}}, "formation_energy_from_the_elements_in_mid_gap": {"about": "The guest comes from its element at 0 K, and any atom that it replaces returns to its own, so no compound limits their chemical potentials. The Fermi level is in the middle of HSE06's gap, and each method has its own lowest charge there. The elements have r²SCAN's structures and magnetic orders in each method, but for weak moments and moves worth under 0.05 eV, and any change that r²SCAN found in a larger supercell is added in each. Unless it's noted otherwise, the r²SCAN and rev-vdW-DF2 values are VASP's, shifted by our DFT code's difference from it on single points in r²SCAN. The HSE06 value comes from the same code and supercells as its levels, with no dispersion forces. The rev-vdW-DF2 value comes from single points in VASP on r²SCAN's structures and spins, at each charge within 0.5 eV of the lowest in r²SCAN. HSE06's and rev-vdW-DF2's formation energies haven't been checked against measurements.", "r²SCAN+rVV10": {"program": "VASP, shifted towards our DFT code", "charge": 0, "energy_eV": 1.8}, "HSE06": {"program": "our DFT code", "charge": 0, "energy_eV": 1.92, "by_charge_with_fermi_level_at_valence_band_top_eV": {"+2": 1.21, "+1": 1.34, "0": 1.92}}, "rev-vdW-DF2": {"program": "VASP, shifted towards our DFT code", "charge": 0, "energy_eV": 1.77}, "agreement": {"on_the_sign": "they agree", "spread_eV": 0.15, "spread_as_percent_of_the_mean_size": 8}}, "explaining_quantities": {"about": "These are for the first supercell, and the charges that came out stable, except those whose energy is only an estimate. Each functional relaxes from the last one's structure, and stops once it's predicted to gain under 8 meV more (16 in r²SCAN, after its first step), so distances may be a few hundredths of an Å off its own minimum, or still the last one's. One k-point can split bonds that should be equal, by as much as 6% for a soft centre in a narrow gap, and so a splitting of that size doesn't show a real distortion. A guest's move off its site may be false too. Orbitals are Kohn–Sham ones at the supercell's one k-point, which misses the band edges, and count from that functional's own valence-band top with no correction for the cell's charge, so they aren't transition levels. The nearest atoms needn't all be bonded.", "host_band_edges_on_r²SCAN+rVV10's_structure_with_the_mean_potentials_aligned": {"r²SCAN+rVV10": {"valence_band_top_eV": 0.0, "conduction_band_bottom_eV": 1.13}, "HSE06": {"valence_band_top_eV": -0.26, "conduction_band_bottom_eV": 1.17}}, "host_static_permittivity_in_r²SCAN_principal_values": [11.3, 11.3, 11.3], "r²SCAN+rVV10": {"moments_and_shares": "within VASP's atomic spheres", "nearest_atoms_of_the_replaced_atom_Å": {"As": [2.51], "Sb": [2.65, 2.65, 2.65]}, "by_charge": {"+2": {"no_atom_moved_in_this_functional": true, "nearest_atoms_Å": {"As": [2.77], "Sb": [2.9, 2.9, 2.9]}, "guest_off_its_site_Å": 0.09, "largest_move_of_a_host_atom_Å": 0.29, "the_cell's_moment_μB": 0, "highest_filled_orbital": {"eV": -0.61, "percent_on_the_guest": 1}, "lowest_empty_orbital": {"eV": 0.34, "percent_on_the_guest": 18}}, "+1": {"no_atom_moved_in_this_functional": true, "nearest_atoms_Å": {"As": [2.84], "Sb": [2.92, 2.92, 2.92]}, "guest_off_its_site_Å": 0.03, "largest_move_of_a_host_atom_Å": 0.33, "the_cell's_moment_μB": 1, "moment_on_the_guest_μB": -0.01, "highest_filled_orbital": {"eV": 0.19, "percent_on_the_guest": 18}, "lowest_empty_orbital": {"eV": 0.55, "percent_on_the_guest": 17}}, "0": {"no_atom_moved_in_this_functional": true, "nearest_atoms_Å": {"As": [2.92], "Sb": [2.93, 2.93, 2.94]}, "guest_off_its_site_Å": 0.11, "largest_move_of_a_host_atom_Å": 0.52, "the_cell's_moment_μB": 0, "highest_filled_orbital": {"eV": 0.42, "percent_on_the_guest": 16}, "lowest_empty_orbital": {"eV": 1.49, "percent_on_the_guest": 18}}}}, "HSE06": {"moments_and_shares": "Hirshfeld's and Voronoi's, in our DFT code", "nearest_atoms_of_the_replaced_atom_Å": {"As": [2.51], "Sb": [2.65, 2.65, 2.65]}, "by_charge": {"+2": {"nearest_atoms_Å": {"As": [2.74], "Sb": [2.87, 2.87, 2.87]}, "guest_off_its_site_Å": 0.07, "largest_move_of_a_host_atom_Å": 0.26, "the_cell's_moment_μB": 0, "highest_filled_orbital": {"eV": -0.65, "percent_on_the_guest": 0}, "lowest_empty_orbital": {"eV": 0.72, "percent_on_the_guest": 10}}, "+1": {"no_atom_moved_in_this_functional": true, "nearest_atoms_Å": {"As": [2.84], "Sb": [2.91, 2.92, 2.92]}, "guest_off_its_site_Å": 0.03, "largest_move_of_a_host_atom_Å": 0.33, "the_cell's_moment_μB": 1, "moment_on_the_guest_μB": 0.05, "highest_filled_orbital": {"eV": 0.3, "percent_on_the_guest": 10}, "lowest_empty_orbital": {"eV": 0.87, "percent_on_the_guest": 10}}, "0": {"nearest_atoms_Å": {"Sb": [2.92, 2.92, 2.93], "As": [2.94]}, "guest_off_its_site_Å": 0.08, "largest_move_of_a_host_atom_Å": 0.5, "the_cell's_moment_μB": 0, "highest_filled_orbital": {"eV": 0.49, "percent_on_the_guest": 9}, "lowest_empty_orbital": {"eV": 1.82, "percent_on_the_guest": 8}}}}, "DD-RSH-CAM": {"moments_and_shares": "Hirshfeld's and Voronoi's, in our DFT code", "nearest_atoms_of_the_replaced_atom_Å": {"As": [2.51], "Sb": [2.65, 2.65, 2.65]}, "by_charge": {"+2": {"nearest_atoms_Å": {"As": [2.74], "Sb": [2.87, 2.88, 2.88]}, "guest_off_its_site_Å": 0.07, "largest_move_of_a_host_atom_Å": 0.26, "the_cell's_moment_μB": 0, "highest_filled_orbital": {"eV": -0.65, "percent_on_the_guest": 0}, "lowest_empty_orbital": {"eV": 0.83, "percent_on_the_guest": 10}}, "+1": {"no_atom_moved_in_this_functional": true, "nearest_atoms_Å": {"As": [2.84], "Sb": [2.92, 2.92, 2.92]}, "guest_off_its_site_Å": 0.03, "largest_move_of_a_host_atom_Å": 0.33, "the_cell's_moment_μB": 1, "moment_on_the_guest_μB": 0.06, "highest_filled_orbital": {"eV": 0.3, "percent_on_the_guest": 10}, "lowest_empty_orbital": {"eV": 0.99, "percent_on_the_guest": 9}}, "0": {"no_atom_moved_in_this_functional": true, "nearest_atoms_Å": {"As": [2.92], "Sb": [2.93, 2.93, 2.94]}, "guest_off_its_site_Å": 0.11, "largest_move_of_a_host_atom_Å": 0.52, "the_cell's_moment_μB": 0, "highest_filled_orbital": {"eV": 0.49, "percent_on_the_guest": 9}, "lowest_empty_orbital": {"eV": 1.87, "percent_on_the_guest": 8}}}}}, "structure": {"host": {"relaxed_in": "r²SCAN+rVV10", "relaxed_by": "our DFT code", "cell": {"a": 6.035}, "sites": [["Al", "4e", 0.2401, 0.2401, 0.2401], ["Sb", "3c", 0, 0.5, 0.5], ["As", "1a", 0, 0, 0]], "starting_structure": "an ordered model of a disordered alloy, made by putting other elements into a structure from the Materials Project or the Crystallography Open Database and relaxing it with the learned potential PET-OMat"}, "defect_in_r²SCAN+rVV10": {"supercell_vectors_Å": [[-6.035, -6.035, 6.035], [-6.035, 6.035, 6.035], [-6.035, 0.0, -12.07]], "the_16_nearest_atoms_from_the_guest_by_charge_Å": {"+2": [["As", -1.59, -1.61, -1.59], ["Sb", 1.69, 1.64, -1.69], ["Sb", 1.68, -1.68, 1.66], ["Sb", -1.69, 1.65, 1.69], ["Al", -2.99, -0.03, -2.99], ["Al", -0.02, -3.01, -2.99], ["Al", -2.99, -3.01, -0.03], ["Al", -0.11, 3.11, -2.99], ["Al", -2.99, 3.11, -0.12], ["Al", -2.98, -0.15, 3.15], ["Al", 3.17, -0.15, -2.99], ["Al", -0.08, -3.01, 3.15], ["Al", 3.17, -3.01, -0.1], ["Al", 0.01, 3.1, 3.14], ["Al", 3.15, 3.1, 0.0], ["Al", 3.16, -0.03, 3.15]], "+1": [["As", -1.63, -1.67, -1.62], ["Sb", 1.73, -1.59, 1.73], ["Sb", -1.57, 1.72, 1.76], ["Sb", 1.76, 1.72, -1.58], ["Al", -2.95, -0.02, -2.94], ["Al", 0.01, -2.99, -2.95], ["Al", -2.96, -2.99, 0.01], ["Al", -0.02, 3.15, -2.91], ["Al", -2.92, 3.15, -0.02], ["Al", -2.92, -0.06, 3.18], ["Al", 3.2, -0.07, -2.9], ["Al", -0.02, -2.94, 3.19], ["Al", 3.2, -2.95, -0.02], ["Al", 0.07, 3.17, 3.22], ["Al", 3.22, 3.17, 0.06], ["Al", 3.21, 0.0, 3.22]], "0": [["As", -1.66, -1.73, -1.67], ["Sb", -1.45, 1.79, 1.82], ["Sb", 1.79, -1.48, 1.79], ["Sb", 1.82, 1.79, -1.46], ["Al", -2.9, 0.0, -2.9], ["Al", 0.07, -2.96, -2.9], ["Al", -2.91, -2.96, 0.05], ["Al", -2.84, 3.2, 0.08], ["Al", 0.07, 3.2, -2.84], ["Al", -2.85, 0.04, 3.21], ["Al", 3.25, 0.03, -2.82], ["Al", 0.06, -2.86, 3.23], ["Al", 3.24, -2.87, 0.07], ["Al", 0.13, 3.25, 3.3], ["Al", 3.3, 3.25, 0.11], ["Al", 3.28, 0.06, 3.29]]}}}, "notes": {"on all the methods": ["Charges from +2 to −2 were calculated, in a supercell of 48 atoms whose images lie 10.5 Å apart. There, at one mean-value k-point, away from Γ, VASP relaxed 47 defect structures with PBEsol, and then, with r²SCAN+rVV10, the best at each charge that the defect held. A relaxation stops, often at its first step in the second functional, once it is predicted to gain under 4 meV more in the first or 8 meV in the second (16 after its first step), and that gain is counted. One that runs out of steps may have up to 50 meV left. The size correction (after Kumagai and Oba) uses a static permittivity of 11.3. Of the structures in PBEsol, 24 began from random distortions, at charges of +2, +1, 0 and −1. Where PBEsol left other forms near the best there, the lowest few were relaxed in r²SCAN+rVV10 too. Last, two in PBEsol began from the best structure of a nearby charge. That stage found no clearly lower state that is counted.", "Spin–orbit coupling is left out, and could move a level in the 6p shell of Bi by half an eV or more, though hardly one in its 6s shell. That near the valence-band top, and at so high a charge, (+2/+1) may not lie in the gap at all, given the error of the correction for the cell's size.", "Only the nearest neighbours are listed, so longer bonds may be left out.", "Every value leaves out spin–orbit coupling, which in r²SCAN+rVV10 narrows the host's gap by 0.18 eV (16%).", "The host was relaxed with its symmetry kept. On a coarser k-mesh that both codes took, VASP's gap with the supercell's PAW files differs from our DFT code's in HSE06 by +0.018 eV (+1.3%), and in DD-RSH-CAM by +0.088 eV (+6.0%). The conduction-band bottom is set by our DFT code's gap, so depths below it from VASP's cells would change by as much against VASP's own.", "DD-RSH-CAM's share of exact exchange comes from the electronic permittivity in r²SCAN, and wasn't made self-consistent. Fitted to the screening in the random-phase approximation on r²SCAN's bands, its inverse range is 1.16 Å⁻¹.", "The search can still miss a lower structure. In 91 settled defects of a random sample, twelve further random starting structures at each charge that they held lowered the least energy at some Fermi level by over 0.1 eV in 11, in r²SCAN's first supercell. The median of those falls was 0.4 eV (17% of the gap), and the largest 1.9 eV. Counting unstable charges too, 27 of 424 states fell by over 0.1 eV. This record's values include no such further random structures.", "To scale any error here, 0.1 eV is 7% of this crystal's gap in HSE06. The tests and other runs of ours that the methods' notes cite mostly used earlier builds of the programs."], "on r²SCAN+rVV10": ["Aligned by the mean electrostatic potential, HSE06's valence-band top lies 0.26 eV below r²SCAN+rVV10's, and its conduction-band bottom 0.04 eV above r²SCAN+rVV10's, whose gap is 1.13 eV with the supercell's settings. Unless it is said below, a deep level stays put while those edges move, so its depth changes by that edge's shift.", "With r²SCAN+rVV10, VASP also relaxed the states that are stable or nearly so in a larger supercell, of 96 atoms whose images lie 14.8 Å apart, and corrected them likewise. That changed their energies by −0.03 eV at +2, −0.05 eV at +1 and −0.05 eV at 0. In that cell they and the perfect crystal were last relaxed with four k-points in place of one, which by itself changed their energies by up to 0.06 eV. The results include those changes, while the structures and the relaxation that follows a capture are the first cell's. Any other charge takes the change of the nearest one that was repeated. Counting from the valence-band top, the first cell alone gave (+2/+1) at 0.17 eV; (+1/0) at 0.61 eV.", "No negative state was found to be stable in the gap (though the crossing (0/−1) lies only 0.42 eV inside the conduction band).", "At a charge of +2, it has 1 As at 2.77 Å and 3 Sb at 2.90 Å, where Al had 1 As at 2.51 Å and 3 Sb at 2.65 Å. At a charge of +1, with one unpaired electron and 73% of the atoms' spin on one As and three Sb, it has 1 As at 2.84 Å and 3 Sb at 2.92 Å, where Al had 1 As at 2.51 Å and 3 Sb at 2.65 Å. At a charge of 0, it has 1 As at 2.92 Å and 3 Sb at 2.93 Å, where Al had 1 As at 2.51 Å and 3 Sb at 2.65 Å.", "At a charge of −2 it or the atoms near it can rearrange, but the best such structure that was found misses being stable by 0.74 eV where it comes nearest: it has 1 As at 2.92 Å, 3 Sb at 2.93 to 3.37 Å and 1 Al at 3.14 Å, where Al had 1 As at 2.51 Å and 3 Sb at 2.65 Å, and lies 0.9 Å off the site, and one As atom has moved 0.8 Å away from the defect's site.", "These energies put the crystal 26 meV per atom above its competing phases of other formulas, which is within the functional's error, so it is taken as level with them, which narrows the chemical potentials' range or fixes them.", "At a charge of +1 the defect can capture an electron from the conduction-band bottom, which frees 0.80 eV. The atoms then move, by 2.8 amu^½ Å in mass-weighted distance, and give 0.11 eV to phonons, so the emission peaks at 0.69 eV. Of that relaxation, 0.02 eV is the correction for the cell's size, mostly for the ions' polarisation beyond it. The motion and its forces are only those within the cell. By the forces that set off that motion, the phonons' mean energy is 27 meV, and so the Huang–Rhys factor is 4.2. That makes the band 0.13 eV wide at half its height in the cold, and 0.19 eV at 300 K. The two states' parabolas cross 1.0 eV up, which is the classical barrier to capture without light. Any error in HSE06's gap passes into these energies. Stiff modes rule the phonons' mean energy, so the Huang–Rhys factor is a lower bound. In our tests of an earlier version of this method in GaN, emission peaks were 0.15 to 0.9 eV too low, or 4 to 26% of its gap.", "At a charge of −1, where it isn't stable, the last carriers may be the band's own, which only so small a cell holds near the defect. The level (+2/+1) lies inside r²SCAN's own valence band, and would leave the gap if it moved with that edge to HSE06's.", "The chemical potentials rest on energies at 0 K in r²SCAN+rVV10, by our DFT code, of the elements, the host and any competing phases, each relaxed within its symmetry and searched for lower magnetic states in small cells. Those phases were picked from lists of known and predicted crystals by earlier calculations and learned potentials' estimates, so one may have been missed. Unmeasured cells that seem to be only the host with a little of the guest weren't counted.", "The formation energy depends only on the difference between the two chemical potentials, and other pairs may give the same.", "The potentials depend on a compound of which our lists have no measured structure. If it isn't really so stable, the defect would usually cost less."], "on HSE06": ["Our DFT code then relaxed the perfect cell and five of the defect's structures in HSE06, on the same lattice but without dispersion forces. The perfect cell's atoms moved by up to 0.01 Å, which gained 0.00 eV, and the defect's structures were given the same moves beforehand. The valence-band top and the gap of 1.42 eV are HSE06's by our DFT code for the crystal's own cell, whose atoms were relaxed likewise, but on a k-mesh and with its symmetry kept. That hardly changed the gap.", "At each structure's end our DFT code searched for a lower electronic state, with the net spin free. The atoms were held in that search, so it can miss a state that is lower only once they have moved. For the states that count it found none more than 0.03 eV lower.", "With r²SCAN+rVV10, VASP also relaxed the states that are stable or nearly so in a larger supercell, of 96 atoms whose images lie 14.8 Å apart, and corrected them likewise. That changed their energies by −0.03 eV at +2, −0.05 eV at +1 and −0.05 eV at 0. In that cell they and the perfect crystal were last relaxed with four k-points in place of one, which by itself changed their energies by up to 0.06 eV. HSE06 wasn't run in that cell, and its energies at those charges are given the same changes. Any other charge takes the change of the nearest one that was repeated.", "As the Fermi level rises through the gap, the defect's charge goes from +2 to +1, then 0. (+2/+1) lies 0.14 eV above the valence-band top and 1.29 eV below the conduction-band bottom. (+1/0) lies 0.58 eV above the valence-band top and 0.85 eV below the conduction-band bottom. No negative state was found to be stable in the gap (though the crossing (0/−1) lies only 0.37 eV inside the conduction band).", "Counting from the valence-band top, the study from r²SCAN+rVV10's energies, in the same gap, has (+2/+1) at 0.15 eV; (+1/0) at 0.62 eV.", "At a charge of +2, it has 1 As at 2.74 Å and 3 Sb at 2.87 Å, where Al had 1 As at 2.52 Å and 3 Sb at 2.65 Å. At a charge of +1, with one unpaired electron and 61% of the atoms' spin on one As and three Sb, it has 1 As at 2.84 Å and 3 Sb at 2.92 Å, where Al had 1 As at 2.52 Å and 3 Sb at 2.65 Å. At a charge of 0, it has 3 Sb at 2.92 Å and 1 As at 2.94 Å, where Al had 1 As at 2.52 Å and 3 Sb at 2.65 Å.", "At a charge of −2 it can rearrange, but the best such structure that was found misses being stable by 0.68 eV where it comes nearest: it has 3 Sb at 2.92 to 3.40 Å, 1 As at 2.93 Å and 1 Al at 3.12 Å, where Al had 1 As at 2.52 Å and 3 Sb at 2.65 Å, and lies 1.0 Å off the site, and one As atom has moved 0.8 Å away from the defect's site.", "The defect's own relaxation in HSE06 gained 0.01 eV at +2, 0.00 eV at +1, 0.01 eV at 0, 0.01 eV at −1 and 0.01 eV at −2.", "At a charge of +1 the defect can capture an electron from the conduction-band bottom, which frees 0.85 eV. The atoms then move, by 2.5 amu^½ Å in mass-weighted distance, and give 0.11 eV to phonons, so the emission peaks at 0.74 eV. Of that relaxation, 0.02 eV is the correction for the cell's size, mostly for the ions' polarisation beyond it. The motion and its forces are only those within the cell. By the forces that set off that motion, the phonons' mean energy is 28 meV, and so the Huang–Rhys factor is 3.8. That makes the band 0.13 eV wide at half its height in the cold, and 0.18 eV at 300 K. The two states' parabolas cross 1.3 eV up, which is the classical barrier to capture without light. Any error in HSE06's gap passes into these energies. Stiff modes rule the phonons' mean energy, so the Huang–Rhys factor is a lower bound. This hybrid's light, as it's calculated here, wasn't checked against measurement."], "on DD-RSH-CAM": ["Our DFT code then relaxed the perfect cell and five of the defect's structures in DD-RSH-CAM, on the same lattice but without dispersion forces. The perfect cell's atoms hardly moved. The valence-band top and the gap of 1.47 eV are DD-RSH-CAM's by our DFT code for the crystal's own cell, whose atoms were relaxed likewise, but on a k-mesh and with its symmetry kept. That hardly changed the gap. DD-RSH-CAM's share of exact exchange falls from 100% at short range to 10% at long range, which is the inverse of the crystal's electronic permittivity, and is half way between at 0.4 Å.", "At each structure's end our DFT code searched for a lower electronic state, with the net spin free. The atoms were held in that search, so it can miss a state that is lower only once they have moved. For the states that count it found none more than 0.03 eV lower.", "With r²SCAN+rVV10, VASP also relaxed the states that are stable or nearly so in a larger supercell, of 96 atoms whose images lie 14.8 Å apart, and corrected them likewise. That changed their energies by −0.03 eV at +2, −0.05 eV at +1 and −0.05 eV at 0. In that cell they and the perfect crystal were last relaxed with four k-points in place of one, which by itself changed their energies by up to 0.06 eV. DD-RSH-CAM wasn't run in that cell, and its energies at those charges are given the same changes. Any other charge takes the change of the nearest one that was repeated.", "As the Fermi level rises through the gap, the defect's charge goes from +2 to +1, then 0. (+2/+1) lies 0.20 eV above the valence-band top and 1.27 eV below the conduction-band bottom. (+1/0) lies 0.63 eV above the valence-band top and 0.84 eV below the conduction-band bottom. No negative state was found to be stable in the gap (though the crossing (0/−1) lies only 0.29 eV inside the conduction band).", "Counting from the valence-band top, the study from r²SCAN+rVV10's energies, in HSE06's gap of 1.4 eV, has (+2/+1) at 0.15 eV; (+1/0) at 0.62 eV.", "At a charge of +2, it has 1 As at 2.74 Å and 3 Sb at 2.88 Å, where Al had 1 As at 2.51 Å and 3 Sb at 2.65 Å. At a charge of +1, with one unpaired electron and 59% of the atoms' spin on one As and three Sb, it has 1 As at 2.84 Å and 3 Sb at 2.92 Å, where Al had 1 As at 2.51 Å and 3 Sb at 2.65 Å. At a charge of 0, it has 1 As at 2.92 Å and 3 Sb at 2.93 Å, where Al had 1 As at 2.51 Å and 3 Sb at 2.65 Å.", "At a charge of −2 it can rearrange, but the best such structure that was found misses being stable by 0.59 eV where it comes nearest: it has 3 Sb at 2.93 to 3.37 Å, 1 As at 2.93 Å and 1 Al at 3.13 Å, where Al had 1 As at 2.51 Å and 3 Sb at 2.65 Å, and lies 0.9 Å off the site, and one As atom has moved 0.8 Å away from the defect's site.", "The defect's own relaxation in DD-RSH-CAM gained 0.01 eV at +2, 0.00 eV at +1, 0.00 eV at 0, 0.00 eV at −1 and 0.01 eV at −2.", "At a charge of +1 the defect can capture an electron from the conduction-band bottom, which frees 0.84 eV. The atoms then move, by 2.8 amu^½ Å in mass-weighted distance, and give 0.11 eV to phonons, so the emission peaks at 0.74 eV. Of that relaxation, 0.02 eV is the correction for the cell's size, mostly for the ions' polarisation beyond it. The motion and its forces are only those within the cell. By the forces that set off that motion, the phonons' mean energy is 28 meV, and so the Huang–Rhys factor is 3.8. That makes the band 0.13 eV wide at half its height in the cold, and 0.18 eV at 300 K. The two states' parabolas cross 1.3 eV up, which is the classical barrier to capture without light. Any error in DD-RSH-CAM's gap passes into these energies. Stiff modes rule the phonons' mean energy, so the Huang–Rhys factor is a lower bound. This hybrid's light, as it's calculated here, wasn't checked against measurement."]}, "run_times": ["HSE06 single point, with a search for lower states, in our DFT code, 2 runs (48 atoms): 87 to 138 s each on 8 vCPUs (AMD EPYC, Intel Xeon).", "HSE06 relaxation, with a search for lower states, in our DFT code (48 atoms): 15 s on one H200.", "HSE06 band edges of the host in our DFT code (8 atoms): 7 s on 16 vCPUs (AMD EPYC).", "HSE06 relaxation of the host's own cell in our DFT code (8 atoms): 12 s on 8 vCPUs (Intel Xeon).", "HSE06 band edges of the host in our DFT code (8 atoms): 7 s on 8 vCPUs (AMD EPYC).", "HSE06 relaxation, with a search for lower states, in our DFT code, 5 runs (48 atoms): 139 to 529 s each on 8 vCPUs (Intel Xeon).", "DD-RSH-CAM single point, with a search for lower states, in our DFT code, 2 runs (48 atoms): 98 to 124 s each on 8 vCPUs (AMD EPYC, Intel Xeon).", "DD-RSH-CAM relaxation, with a search for lower states, in our DFT code, 6 runs (48 atoms): 78 to 404 s each on 8 vCPUs (AMD EPYC, Intel Xeon).", "DD-RSH-CAM band edges of the host in our DFT code (8 atoms): 8 s on 16 vCPUs (AMD EPYC).", "DD-RSH-CAM relaxation of the host's own cell in our DFT code (8 atoms): 22 s on 8 vCPUs (Intel Xeon).", "DD-RSH-CAM band edges of the host in our DFT code (8 atoms): 44 s on 8 vCPUs (Intel Xeon).", "HSE06 single point of a reference in our DFT code, 2 runs (1 to 2 atoms): 11 to 16 s each on 8 vCPUs (AMD EPYC).", "r²SCAN+rVV10 single point, with a search for lower states, in our DFT code, 4 runs (48 atoms): 36 to 98 s each on 8 vCPUs (AMD EPYC, Intel Xeon).", "r²SCAN+rVV10 single point of a reference in our DFT code, 2 runs (1 to 2 atoms): 4 s each on 8 vCPUs (AMD EPYC).", "G₀W₀ of the host in our DFT code (8 atoms): 25 s on 16 vCPUs (Intel Xeon).", "G₀W₀ of a doped supercell in our DFT code, 2 runs (48 atoms): 46 to 297 s each on 16 vCPUs (AMD EPYC, Intel Xeon)."]}